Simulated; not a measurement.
{"formula": "BaHf2F11", "space_group": "Ibam", "property": "relaxed structure and formation energy", "method": {"name": "r²SCAN", "program": "dft", "known_error": "On oxides and halides in our tests, it missed measured formation enthalpies by 0.07 eV per atom and volumes by 1% on average. Its competing phases and elements may have used any of our builds. Put on one zero, their energies agreed within 0.13 meV per atom in nine of ten, but about one magnetic run in fifty ended in another state."}, "notes": ["A learned potential took the relaxation's first steps, and DFT finished it. No distortion of lower symmetry was looked for, except any that an order of spins or orbitals brings, so the crystal may be unstable against one.", "The values with spin–orbit coupling rest on a further run, with no atom moved and the spins started along c. All the others leave it out.", "The hull is built from a list of measured and predicted phases of these elements, in the same method. Most of those were relaxed by a learned potential and then loosely by DFT, which in a few left the potential's cell as it was.", "In our tests the cohesive energies of 22 transition metals missed by 0.4 eV per atom on average, and a compound carries its elements' errors in proportion.", "The states at the Fermi level are averaged over about 0.1 eV.", "A label such as F1 counts that element's sites, in the structure's order.", "The formation energy is relative to bcc Ba, hcp Hf and F₂ molecules.", "Our list of phases has no other structure of this formula, so none was compared.", "r²SCAN can give a metal moments that are too large, or that the real one lacks, and can choose the wrong order."], "caution": "Some of these results are doubtful; see the notes after them.", "structure": {"cell": {"a": 7.806, "b": 10.411, "c": 12.194}, "sites": [["Ba", "4a", 0, 0, 0.25], ["Hf", "8j", 0.1269, 0.3214, 0], ["F", "4d", 0.5, 0, 0], ["F", "8j", 0.1351, 0.718, 0], ["F", "16k", 0.1002, 0.1945, 0.1234], ["F", "16k", 0.2471, 0.0813, 0.3833]], "relaxed_in": "r²SCAN", "before_relaxation": {"source": "a calculated one from the Alexandria database", "space_group": "Ibam", "cell": {"a": 7.899, "b": 10.436, "c": 12.272}, "sites": [["Ba", "4a", 0, 0, 0.25], ["Hf", "8j", 0.1278, 0.321, 0], ["F", "4d", 0.5, 0, 0], ["F", "8j", 0.1315, 0.7204, 0], ["F", "16k", 0.1047, 0.1947, 0.1235], ["F", "16k", 0.249, 0.0803, 0.3835]]}}, "values": {"formation_energy_eV_per_atom": -3.749, "energy_above_hull_meV_per_atom": 106, "cohesive_energy_eV_per_atom": 5.49, "band_gap_eV": 0.0, "states_at_fermi_level_per_eV_per_atom": 0.83, "unenhanced_sommerfeld_coefficient_mJ_per_K2_per_mol_of_atoms": 1.97, "density_g_per_cm3": 4.71, "volume_Å3_per_atom": 17.7, "magnetic_order": "ferromagnetic", "kind_of_order_is_decided_in_this_method": false, "net_moment_μB_per_formula_unit": 1.0, "formation_energy_with_spin_orbit_eV_per_atom": -3.746, "band_gap_with_spin_orbit_eV": 0.0, "states_at_fermi_level_with_spin_orbit_per_eV_per_atom": 0.84, "dimensions_of_bonding": 3, "is_polar": false, "nearest_neighbours_Å": {"Hf–F": 2.0, "Ba–F": 2.66}, "neighbours": {"Ba": "8 F at 2.66 Å [BaF₈ square antiprism]", "Hf": "7 F at 2.00 to 2.15 Å", "F1": "2 Hf at 2.11 Å (180° apart)", "F2": "2 Hf at 2.09 and 2.15 Å (161° apart)", "F3": "1 Hf at 2.01 Å and 1 Ba at 2.66 Å", "F4": "1 Hf at 2.00 Å and 1 Ba at 2.66 Å"}, "lowest_mixture_of_other_formulas": [{"formula": "BaHfF6", "space_group": "P2_1/c", "share_of_atoms": 0.571, "formation_energy_eV_per_atom": -4.192, "structure_is_by_analogy": true}, {"formula": "HfF4", "space_group": "P4_2/m", "share_of_atoms": 0.357, "formation_energy_eV_per_atom": -4.076, "structure_is_by_analogy": true}, {"formula": "F2", "space_group": "C2/c", "share_of_atoms": 0.071, "formation_energy_eV_per_atom": -0.048, "structure_is_from": "the Materials Project"}], "energy_above_that_mixture_meV_per_atom": 106}, "notes_on_the_results": {"notes": ["Through its 8 F, Ba shares corners with 8 Hf. Through its 7 F, Hf shares corners with 4 Ba and 3 Hf.", "The HfF₄ in the mixture lies 6 meV per atom below a measured form, which is in space group C2/c (COD 1539700).", "The magnetic order is undecided, since a rougher run with opposed spins, which are slight within the atomic spheres, ended near or below parallel spins and wasn't followed up.", "Its Fermi level lies about 0.1 eV below a gap of about 7.5 eV, with 2 holes between them for every 28 atoms. The crystal's carriers and moments are those of holes in its anions' p bands. A functional without exact exchange spreads such holes too far, and so can a hybrid on the same symmetric structure. A real crystal would probably trap them, on single anions or in bonds between two, and not be a magnetic metal."]}, "run_times": {"relaxation_and_ground_state": ["The learned potential PET-MAD, first guess at the structure, which DFT may not use (28 atoms): 14 s on 4 vCPUs (AMD EPYC).", "r²SCAN single point (28 atoms, 3×3×3 k-mesh, spin-polarised): 37 s on 4 vCPUs (AMD EPYC).", "r²SCAN single point, 9 runs: from 11 s (28 atoms, 72 k-points, light settings) to 46 s (28 atoms, 192 k-points, spin-polarised) on 16 vCPUs (AMD EPYC), summing to 3.6 min.", "r²SCAN relaxation, 2 runs (28 atoms, 75 k-points): 15 s (5 steps) and 45 s (spin-polarised, 7 steps) on 16 vCPUs (AMD EPYC).", "r²SCAN single point with band energies, 2 runs (28 atoms, 192 k-points, spin-polarised): 47 s (bands at 23 k-points) and 89 s (bands at 108 k-points) on 16 vCPUs (AMD EPYC).", "r²SCAN single point with density of states (28 atoms, 45 k-points, 360-point k-mesh for the density of states, spin-polarised): 61 s on 16 vCPUs (AMD EPYC).", "r²SCAN+SOC single point with density of states (28 atoms, 45 k-points, 360-point k-mesh for the density of states): 1.9 min on 16 vCPUs (AMD EPYC).", "Together these used 2.7 vCPU-hours."]}}